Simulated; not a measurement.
{"formula": "PNF2", "space_group": "Cmc2_1", "property": "a calculation that gave no result", "of": {"calculation": "a search for hops in a learned potential", "settings": {"ion": "F", "by": "interstitial"}}, "method": {"name": "a search for hops in a learned potential, for the crystal as relaxed in r²SCAN+rVV10", "program": "UPET 0.3.1, and the DFT code"}, "notes": ["The remaining notes are on the crystal's structure and ground state.", "The gap of a halide in r²SCAN+rVV10 is typically 25 to 35% too narrow, by our tests."], "structure": {"cell": {"a": 8.373, "b": 5.143, "c": 4.907}, "sites": [["P", "4a", 0, 0.144, 0], ["N", "4a", 0, 0.0999, 0.3135], ["F", "8b", 0.1399, 0.3279, 0.9304]], "relaxed_in": "r²SCAN+rVV10", "starting_structure": "a calculated one from the Materials Project"}, "ground_state": {"method": "r²SCAN+rVV10", "program": "dft", "energy_above_hull_meV_per_atom": 0, "magnetic_order": "none"}, "notes_on_the_results": {"notes": ["No barrier is given for interstitial F, since the search in the learned potential failed to reach the saddle of a hop that may decide the barrier, and a second search, in PET-OMat, gave no sound path either. So DFT had no sound path to calculate. The search ran in the learned potential PET-MAD, in a supercell of 64 atoms that repeats every 9.8 Å, with the crystal's lattice held. The interstitial and its saddles were then relaxed again in a cell of 256 atoms (16.5 Å), whose energies are given. The potential has no notion of charge. The interstitial can rest in several forms. Form A is spread out, with 3 F atoms off their sites in place of 2, whose sites span 2.34 Å. Form B, which is 0.03 eV higher, is spread out, with 3 F atoms off their sites in place of 2, whose sites span 2.34 Å. Energies are counted from the interstitial's lowest form. The interstitial's lowest hops are one from form A to form A, in which 5 atoms move together, by 2.62, 1.45, 1.45, 0.79 and 0.79 Å, with its saddle at 0.64 eV; one from form B to form B, in which 5 atoms move, but not in step, by 2.25, 1.57, 1.46, 1.00 and 0.88 Å, at 0.69 eV in the smaller cell; one from form B to form B, in which 5 atoms move, but not in step, by 1.67, 1.57, 1.46, 1.00 and 0.88 Å, at 0.71 eV in the smaller cell; one from form A to form B, in which 5 atoms move, but not in step, by 2.39, 1.57, 1.46, 1.45 and 0.79 Å, at 0.72 eV; one from form B to form B, in which 5 atoms move, but not in step, by 2.75, 1.57, 1.00, 0.88 and 0.88 Å, at 0.72 eV. A saddle that is given only for the smaller cell couldn't be followed into the larger. Of 35 candidate hops, 5 were followed to a saddle. The search dropped 5 of the 35 beforehand, for lying over about 5 eV halfway or for sliding to another resting place. As the potential relaxes them, without DFT, the hops that it followed to a saddle cross the crystal in the ac plane at 0.64 eV, which is at best an upper limit. That figure doesn't count as a value. Halfway along, and roughly relaxed by the potential in the smaller cell, one hop whose saddle wasn't reached lies at 0.04 eV (though its saddle is probably over 0.10). The search broke down there, so that is no result. The search was then repeated with PET-OMat as the potential. As the potential relaxes them, without DFT, the hops that it followed to a saddle cross the crystal along c at 0.63 eV, which is at best an upper limit. That figure doesn't count as a value. Halfway along, and roughly relaxed by the potential in the smaller cell, 2 hops whose saddles weren't reached lie at 0.09 eV and 0.33 eV. The search broke down there, so that is no result. Every barrier, place, length and energy here, but the perfect crystal's, comes from structures that the learned potential relaxed and DFT didn't. Fixed settings of the search for hops, unless a run says otherwise: BFGS relaxes the defect's forms to 0.015 eV/Å or for 150 steps, whichever comes first. Each hop is first relaxed halfway along, in up to 5 of the roomiest ways past the atoms in between. Only hops that may bear on a barrier, and a few more, get a band, by one of those ways. Another way gets one only if its middle lies below that band's top, so a lower way can be missed. A band starts with 5 to 9 images between its ends, and has springs of 1 eV/Å² and the improved tangent. FIRE moves it to 0.3 eV/Å or for 25 steps, and then, with its top image climbing and looser limits for the others, to 0.04 eV/Å or for 80 steps. A band that passes a resting place is split there. A top image that hasn't settled is then moved on its own, by BFGS. A hop is given up if its ends relax to other places, if over 0.12 eV/Å is left on its top image, or if an atom jumps over 2.2 Å between images. In a larger cell BFGS relaxes each form and saddle to 0.01 eV/Å or for 110 steps, with a saddle kept from moving along its unstable mode, or along its band if none is found. It counts as lost there if its fastest atom's distance to one of its 4 nearest neighbours changes by over 0.3 Å. Any band still running 120 minutes into the search is stopped, and so is any relaxation at 180 minutes. Fixed settings of the denser bands in PET-MAD: up to 12 hops that still have no saddle, and may decide the easiest path or the barrier that was asked for, get such bands from two starts, and keep the lower. Those have 7 to 35 images between their ends, whatever number the run has set, and springs of 5 eV/Å². FIRE moves them whole for up to 250 steps, and only then do their top images climb, by BFGS. They are given up 220 minutes into the search, and in this potential the search's other two limits on time are 180 minutes longer than usual. Within one search, any second potential only recalculates the energies, with no atom moved, and its figures aren't given here."]}, "run_times": {"this_calculation": ["The learned potential PET-MAD, relaxations and nudged elastic bands for an interstitial's hops, then single points of the smaller cell in PET-OMat (65 atoms, at least 5 paths, minima and saddles relaxed again with 257 atoms): 4.1 h on 16 vCPUs (AMD EPYC).", "The learned potential PET-OMat, relaxations and nudged elastic bands for an interstitial's hops, then single points of the smaller cell in PET-MAD (65 atoms, at least 16 paths, minima and saddles relaxed again with 257 atoms): 4.0 h on 16 vCPUs (AMD EPYC).", "Together these used 130 vCPU-hours."]}}